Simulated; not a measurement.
{"formula": "Cs2(NO2)(NO3)", "space_group": "Ima2", "property": "relaxed structure and formation energy", "method": {"name": "r²SCAN", "program": "dft", "known_error": "On oxides and halides in our tests, it missed measured formation enthalpies by 0.07 eV per atom and volumes by 1% on average. Its competing phases and elements may have used any of our builds. Put on one zero, their energies agreed within 0.13 meV per atom in nine of ten, but about one magnetic run in fifty ended in another state."}, "notes": ["A learned potential took the relaxation's first steps, and DFT finished it. No distortion of lower symmetry was looked for, except any that an order of spins or orbitals brings, so the crystal may be unstable against one.", "The hull is built from a list of measured and predicted phases of these elements, in the same method. Most of those were relaxed by a learned potential and then loosely by DFT, which in a few left the potential's cell as it was.", "A label such as N1 counts that element's sites, in the structure's order.", "The formation energy is relative to bcc Cs, N₂ molecules and O₂ molecules.", "Our list of phases has no other structure of this formula, so none was compared.", "The gap in r²SCAN is typically 20 to 30% too narrow, by our tests."], "structure": {"cell": {"a": 17.398, "b": 6.63, "c": 5.996}, "sites": [["Cs", "8c", 0.1149, 0.006, 0], ["N", "4a", 0, 0, 0.4942], ["N", "4b", 0.25, 0.024, 0.4532], ["O", "4b", 0.25, 0.1737, 0.324], ["O", "8c", -0.0011, 0.1593, 0.6081], ["O", "8c", 0.1874, 0.5505, 0.0157]], "relaxed_in": "r²SCAN", "before_relaxation": {"source": "a calculated one from the Alexandria database", "space_group": "Ima2", "cell": {"a": 17.797, "b": 6.802, "c": 6.126}, "sites": [["Cs", "8c", 0.1139, 0.0035, 0], ["N", "4a", 0, 0, 0.4904], ["N", "4b", 0.25, 0.0073, 0.4569], ["O", "4b", 0.25, 0.1508, 0.3231], ["O", "8c", 0.0014, 0.1574, 0.6032], ["O", "8c", 0.188, 0.5641, 0.022]]}}, "values": {"formation_energy_eV_per_atom": -1.026, "energy_above_hull_meV_per_atom": 10, "cohesive_energy_eV_per_atom": 3.82, "band_gap_eV": 2.84, "gap_is_direct": false, "least_direct_gap_eV": 2.93, "density_g_per_cm3": 3.59, "volume_Å3_per_atom": 19.21, "magnetic_order": "none", "dimensions_of_bonding": 3, "is_polar": true, "nearest_neighbours_Å": {"N–O": 1.25, "Cs–O": 3.07}, "neighbours": {"Cs": "9 O at 3.07 to 3.36 Å and 3 N (1 at 3.57, 1 at 3.60 and 1 at 3.63 Å) [1 more O at 3.83 Å]", "N1": "2 O at 1.26 Å (114° apart) and 4 Cs (2 at 3.57 and 2 at 3.63 Å)", "N2": "3 O (2 at 1.25 and 1 at 1.26 Å)", "O1": "1 N at 1.26 Å and 4 Cs (2 at 3.25 and 2 at 3.34 Å)", "O2": "1 N at 1.26 Å and 4 Cs (1 at 3.07, 1 at 3.10 and 2 at 3.26 Å)", "O3": "1 N at 1.25 Å and 3 Cs (1 at 3.19, 1 at 3.27 and 1 at 3.36 Å)"}, "shortest_distances_of_other_pairs_Å": {"Cs–Cs": 4.0}, "lowest_mixture_of_other_formulas": [{"formula": "CsNO3", "space_group": "P3_1", "share_of_atoms": 0.556, "formation_energy_eV_per_atom": -1.072}, {"formula": "CsNO2", "space_group": "P3_121", "share_of_atoms": 0.444, "formation_energy_eV_per_atom": -0.99, "structure_is_from": "the Materials Project"}], "energy_above_that_mixture_meV_per_atom": 10}, "notes_on_the_results": {"notes": ["The relaxed crystal is itself among the listed phases, one from Alexandria.", "No moments survive from a start with parallel spins.", "The band gap is indirect, from a point near k = (0.11, 0.43, 0) to the zone-boundary point k = (0, 0.5, 0.5). The least direct gap lies at the zone-boundary point k = (0, 0.5, 0.5). Here k is in the reciprocal axes of the conventional cell."]}, "run_times": {"relaxation_and_ground_state": ["The learned potential PET-MAD, first guess at the structure, which DFT may not use (18 atoms): 16 s on 4 vCPUs (AMD EPYC).", "r²SCAN single point, 2 runs (18 atoms): 22 s (32 k-points, spin-polarised) and 24 s (144 k-points) on 4 vCPUs (AMD EPYC).", "r²SCAN relaxation (18 atoms, 32 k-points, 10 steps): 39 s on 4 vCPUs (AMD EPYC).", "r²SCAN single point with band energies, 2 runs (18 atoms, 32 k-points): 9 s (bands at 34 k-points) and 14 s (bands at 62 k-points) on 16 vCPUs (AMD EPYC).", "Together these used 13 vCPU-minutes."]}}